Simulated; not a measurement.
{"formula": "Sc2PtZn16", "space_group": "R3m", "property": "electric field gradients and quadrupole couplings", "method": {"name": "r²SCAN", "program": "dft", "known_error": "These runs use's own PAW data, which differ from the ground state's."}, "notes": ["The gradients are for atoms at rest. Vzz is the tensor's principal value of largest size. A coupling is the size of eQVzz/h, for the isotope's tabulated quadrupole moment Q (Stone, IAEA, INDC(NDS)-0833, 2021). A site's number counts its element's sites in the structure's order.", "Spin–orbit coupling is left out, which can move the gradients at and beside Pt. In our tests it moved some heavy elements' by next to nothing, and Bi's in Bi₂Se₃ by over half.", "We haven't compared a gradient at Pt with measurement, so the known error doesn't cover it."], "caution": "Some of these results are doubtful; see the notes after them.", "structure": {"cell": {"a": 8.734, "c": 12.868}, "sites": [["Sc", "3a", 0, 0, 0], ["Sc", "3a", 0, 0, 0.3356], ["Pt", "3a", 0, 0, 0.5642], ["Zn", "3a", 0, 0, 0.7681], ["Zn", "9b", 0.1635, 0.8365, 0.1487], ["Zn", "9b", 0.1667, 0.8333, 0.4981], ["Zn", "9b", 0.1738, 0.8262, 0.8473], ["Zn", "18c", 0.0363, 0.3689, 0.3305]], "relaxed_in": "r²SCAN", "starting_structure": "a calculated one from the Alexandria database"}, "values": {"sites": {"Sc1": {"Vzz_1e21_V_per_m2": 0.17, "asymmetry": 0.0, "isotope": "45Sc", "quadrupole_coupling_size_MHz": 0.909, "highest_NQR_line_MHz": 0.195}, "Sc2": {"Vzz_1e21_V_per_m2": -0.96, "asymmetry": 0.0, "isotope": "45Sc", "quadrupole_coupling_size_MHz": 5.09, "highest_NQR_line_MHz": 1.09}, "Pt": {"Vzz_1e21_V_per_m2": -4.18, "asymmetry": 0.0, "Vzz_axis": "along c (towards a neighbouring Zn)"}, "Zn1": {"Vzz_1e21_V_per_m2": -4.2, "asymmetry": 0.0, "isotope": "67Zn", "quadrupole_coupling_size_MHz": 12.4, "highest_NQR_line_MHz": 3.72}, "Zn2": {"Vzz_1e21_V_per_m2": 2.34, "asymmetry": 0.27, "isotope": "67Zn", "quadrupole_coupling_size_MHz": 6.9, "highest_NQR_line_MHz": 2.04}, "Zn3": {"Vzz_1e21_V_per_m2": -1.44, "asymmetry": 0.91, "isotope": "67Zn", "quadrupole_coupling_size_MHz": 4.26, "highest_NQR_line_MHz": 1.14}, "Zn4": {"Vzz_1e21_V_per_m2": -2.43, "asymmetry": 0.39, "isotope": "67Zn", "quadrupole_coupling_size_MHz": 7.16, "highest_NQR_line_MHz": 2.09}, "Zn5": {"Vzz_1e21_V_per_m2": -2.41, "asymmetry": 0.75, "isotope": "67Zn", "quadrupole_coupling_size_MHz": 7.1, "highest_NQR_line_MHz": 1.96}}}, "ground_state": {"method": "r²SCAN", "program": "dft", "energy_above_hull_meV_per_atom": 14, "magnetic_order": "none"}, "notes_on_the_results": {"notes": ["At Pt, a coarser mesh of k-points changes the gradient by 6%.", "By Löwdin's projections in the DFT code, Pt's d orbitals hold 9.35 electrons, and dxy + dx²−y² − (dxz + dyz)/2 − dz² is +0.01, with z along the axis of Vzz. These counts move charge from anions to cations, so they compare only between sites with like neighbours, and to about 0.03 electron. A positive imbalance makes Vzz more positive, but uneven p orbitals, which aren't counted, often outweigh it.", "The gradient at Pt is what is left of large parts that cancel.", "At Sc1, Sc2, Zn1, Zn2, Zn3, Zn4 and Zn5, a coarser mesh of k-points may change the gradient by up to a quarter, or by 0.04 × 10²¹ V/m² where it is small.", "Where the asymmetry is near 1, Vzz's sign and axis say little."]}, "run_times": {"this_property": ["r²SCAN single point with electric field gradients (19 atoms, 704 k-points): 98 s on 4 vCPUs (Intel Xeon).", "r²SCAN single point with electric field gradients on a coarser k-mesh as a check (19 atoms, 400 k-points): 2.2 min on 4 vCPUs (Intel Xeon).", "r²SCAN single point (19 atoms, 400 k-points): 19 s on 16 vCPUs (AMD EPYC).", "Together these used 20 vCPU-minutes."]}}